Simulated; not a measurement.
{"formula": "ScGa", "space_group": "Cmcm", "property": "electron–phonon coupling and superconductivity", "method": {"name": "An attempt at harmonic phonons and their coupling to the electrons by linear response in r²SCAN, without spin–orbit coupling, and then at the isotropic Eliashberg equations, with an assumed μ* of 0.13, the conventional value (arXiv:cond-mat/9604124), which we take at the phonons' root mean square energy", "program": "dft", "known_error": "In our tests on 39 superconductors it gave 0.3 to 5.5 times the measured transition temperature, and typically 1.3 times, on 20 its λ was typically 1.5 times the value inferred from experiment, and a few metals that hardly superconduct, or don't, got transitions of up to 12 K."}, "notes": ["The DFT code relaxed the crystal again in r²SCAN, where its volume is the same. Linear response gave its harmonic phonons and their coupling to the electrons, on a mesh that stands for a supercell 12 Å wide. The electrons' smearing of 0.4 eV, with which the phonons were calculated, can hide a weak charge-density wave. For the sums over the Fermi surface, the phonons and their coupling were interpolated onto a much denser mesh.", "Spin fluctuations are left out, and if they are strong here they would lower the transition, or remove it."], "caution": "Some of these results are doubtful; see the notes after them.", "structure": {"cell": {"a": 4.039, "b": 10.174, "c": 3.876}, "sites": [["Sc", "4c", 0, 0.1381, 0.25], ["Ga", "4c", 0, 0.4199, 0.25]], "relaxed_in": "r²SCAN", "starting_structure": "a measured one from the Crystallography Open Database"}, "values": {"electron_phonon_coupling_lambda": null, "superconducting_temperature_K": null}, "ground_state": {"method": "r²SCAN", "program": "dft", "energy_above_hull_meV_per_atom": 0, "magnetic_order": "ferromagnetic", "kind_of_order_is_decided_in_this_method": false}, "notes_on_the_results": {"notes": ["No value is given. The ground state has moments, which a run in PBEsol didn't keep, and this calculation is of the crystal without them.", "The run's numbers follow all the same. They may be far off.", "Coupling: λ = 0.36, with 0.82 states per eV per atom at r²SCAN's Fermi level. The density of states is averaged over much less than 0.1 eV, and a mean over that range differs from it. The phonons that couple have a logarithmic mean of 18.5 meV and a root mean square of 20.8 meV, so λ⟨ω²⟩ = 157 meV². That product goes inversely as the mass of the atoms that move, so it weighs light atoms most, and compares the strength of scattering only between crystals of like masses. The highest phonon is 30.5 meV.", "Phonons under 20.9 meV give half of λ. By wavevector, the 44% of the zone that couples most strongly gives half. The three lowest of the 12 branches give 32%. By the atoms that move, Sc gives 0.18 and Ga gives 0.19.", "Transition: the isotropic Eliashberg equations give 0.15 K with an assumed repulsion of μ* = 0.13 at the phonons' root mean square energy, 0.44 K with 0.10 and none down to 0.1 K with 0.16. McMillan's formula gives 0.17 K, and Allen and Dynes's 0.17 K.", "The anisotropic equations, which let the gap vary over the Fermi surface as it can in a clean crystal, and follow the density of states away from the Fermi level, give 0.27 K. At a quarter of that temperature, the middle 90% of the states at the Fermi level have gaps of 0.019 to 0.053 meV, a spread of 96% of their mean. With a transition under 1 K, that spread is unsure, and isn't among the values.", "The coupling makes the electrons 1 + λ = 1.36 times as heavy, and with that their heat capacity over the temperature is γ = 5.28 mJ/(mol K²) per formula unit. The bands alone give a plasma energy of E = 3.6 eV and a Fermi speed of v = 0.35 × 10⁶ m/s, in the mean over directions. Without defects, the London penetration depth is then ħc√(1 + λ)/E = 64 nm. Mitrović's fit gives a superconducting gap of Δ = 0.0225 meV for the isotropic transition, and so a coherence length of ħv/(πΔ(1 + λ)) = 2380 nm.", "With an eighth of the points on the mesh for the Fermi surface, λ comes out within 1%, and the transition within 0.1 K. The full mesh's density of states is within 3% of the converged one. The phonons' own mesh wasn't refined. The phonons were calculated directly at none of the wavevectors that would double the primitive cell, so an instability there could be missed.", "The remaining notes are on the crystal's structure and ground state.", "Learned potentials relaxed some other structures of this formula and put them higher, and DFT didn't calculate them, so one may still be lower.", "The magnetic order is undecided, since the lowest states are too close to rank with confidence. DFT often gives a metal weak moments that the real one lacks, so this one's may not be real."]}, "run_times": {"this_property": ["r²SCAN single point (4 atoms, 120 k-points): 4 s on 4 vCPUs (AMD EPYC).", "r²SCAN relaxation (4 atoms, 480 k-points, 4 steps): 8 s on 4 vCPUs (AMD EPYC).", "r²SCAN relaxation (4 atoms, 2,560 k-points, 3 steps): 11 s on 16 vCPUs (AMD EPYC).", "r²SCAN DFPT electron–phonon coupling with its ground state, Boltzmann resistivity and Eliashberg equations (4 atoms, 9×9×9 k-mesh, 3×3×3 q-mesh, 22×22×22 fine k- and q-mesh): 19 min on 60 vCPUs (AMD EPYC).", "Together these used 19 vCPU-hours."]}}